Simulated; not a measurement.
{"formula": "Ba4Cu", "space_group": "Cmce", "property": "relaxed structure and formation energy", "method": {"name": "r²SCAN+rVV10", "program": "dft", "known_error": "On layered crystals in our tests, it missed measured formation enthalpies by 0.08 eV per atom and volumes by 1.9% on average. Its competing phases and elements may have used any of our builds. Put on one zero, their energies agreed within 0.13 meV per atom in nine of ten, but about one magnetic run in fifty ended in another state."}, "notes": ["A learned potential took the relaxation's first steps, and DFT finished it. No distortion of lower symmetry was looked for, except any that an order of spins or orbitals brings, so the crystal may be unstable against one.", "The hull is built from a list of measured and predicted phases of these elements, in the same method. Most of those were relaxed by a learned potential and then loosely by DFT, which in a few left the potential's cell as it was.", "In our tests the cohesive energies of 22 transition metals missed by 0.4 eV per atom on average, and a compound carries its elements' errors in proportion.", "The states at the Fermi level are averaged over about 0.1 eV.", "A label such as Ba1 counts that element's sites, in the structure's order.", "The formation energy is relative to bcc Ba and fcc Cu.", "r²SCAN+rVV10 can give a metal moments that are too large, or that the real one lacks, and can choose the wrong order."], "caution": "Some of these results are doubtful; see the notes after them.", "values": {"formation_energy_eV_per_atom": 0.028, "energy_above_hull_meV_per_atom": 35, "cohesive_energy_eV_per_atom": 2.58, "band_gap_eV": 0.0, "states_at_fermi_level_per_eV_per_atom": 0.81, "unenhanced_sommerfeld_coefficient_mJ_per_K2_per_mol_of_atoms": 1.91, "density_g_per_cm3": 3.79, "volume_Å3_per_atom": 53.68, "magnetic_order": "ferromagnetic", "kind_of_order_is_decided_in_this_method": true, "net_moment_μB_per_formula_unit": 0.57, "dimensions_of_bonding": 2, "is_polar": false, "nearest_neighbours_Å": {"Ba–Cu": 3.22}, "neighbours": {"Ba1": "2 Cu at 3.23 Å (131° apart)", "Ba2": "1 Cu at 3.22 Å", "Cu": "6 Ba (2 at 3.22 and 4 at 3.23 Å) [octahedron]"}, "lowest_mixture_of_other_formulas": [{"formula": "Ba", "share_of_atoms": 0.6}, {"formula": "BaCu", "space_group": "P6_3/mmc", "share_of_atoms": 0.4, "formation_energy_eV_per_atom": -0.016, "structure_is_from": "the Materials Project"}], "energy_above_that_mixture_meV_per_atom": 35}, "structure": {"cell": {"a": 9.191, "b": 15.889, "c": 7.351}, "sites": [["Ba", "8e", 0.25, 0.0843, 0.25], ["Ba", "8f", 0, 0.1647, 0.7441], ["Cu", "4a", 0, 0, 0]], "relaxed_in": "r²SCAN+rVV10", "before_relaxation": {"source": "a calculated one from the Alexandria database", "space_group": "Cmce", "cell": {"a": 9.132, "b": 15.794, "c": 7.535}, "sites": [["Ba", "8e", 0.25, 0.0831, 0.25], ["Ba", "8f", 0, 0.166, 0.7516], ["Cu", "4a", 0, 0, 0]]}}, "notes_on_the_results": {"notes": ["The strongest bonds, judged by their lengths, form layers, and the shortest contact between those is Ba–Ba at 4.57 Å.", "Another structure of this formula, one from Alexandria in space group Cmce too, with much the same sites, lies 33 meV per atom above the crystal.", "The Ba–Ba contact of 4.57 Å isn't counted as a bond, but is at most 5% longer than the bonds in Ba metal, so the crystal's bonding may well be three-dimensional after all."]}, "run_times": {"relaxation_and_ground_state": ["The learned potential PET-MAD, first guess at the structure, which DFT may not use (10 atoms): 18 s on 4 vCPUs (AMD EPYC).", "r²SCAN+rVV10 single point (10 atoms, 3×3×3 k-mesh, spin-polarised): 3 s on one H100 GPU.", "r²SCAN+rVV10 single point (10 atoms, 96 k-points, light settings): 22 s on 4 vCPUs (AMD EPYC).", "r²SCAN+rVV10 single point, 7 runs (spin-polarised, light settings): from 24 s (10 atoms, 96 k-points) to 2.5 min (20 atoms, 64 k-points) on 16 vCPUs (AMD EPYC), summing to 6.1 min.", "r²SCAN+rVV10 relaxation (10 atoms, 80 k-points, spin-polarised, 5 steps): 2.1 min on 4 vCPUs (Intel Xeon 6975P-C).", "r²SCAN+rVV10 relaxation (10 atoms, 160 k-points, spin-polarised, 2 steps): 4 s on one H100 GPU.", "r²SCAN+rVV10 relaxation, 2 runs (10 atoms): 9 s (200 k-points, 2 steps) and 35 s (80 k-points, 6 steps) on 16 vCPUs.", "r²SCAN+rVV10 single point with band energies (10 atoms, 160 k-points, bands at 114 k-points, spin-polarised): 76 s on 16 vCPUs (AMD EPYC).", "Together these used 2.4 vCPU-hours and 7 s of an H100."]}}